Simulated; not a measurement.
{"formula": "SrMgSi2", "space_group": "Pnma", "property": "surface energy and work function", "of": {"face": "(1 0 0)", "terminations": ["Sr (out of SrMg), with Si at 0.44 Å beneath it as cut", "Mg (out of SrMg), with Si at 0.68 Å beneath it as cut"]}, "method": {"name": "r²SCAN on a slab", "program": "dft", "known_error": "In our r²SCAN tests, work functions were 0.2 eV too low on average and up to 0.7 (37 faces of 16 crystals), and five elements' mean surface energies within 21% of measurement; compounds' are untested."}, "notes": ["The surface stress is rough: in our test on one face of a metal, it went from 0.8 to 1.9 N/m with the mesh and the thickness.", "The cut shares one plane's atoms unevenly between the two sides, and a face that ends in a whole plane can have very different values.", "The cut breaks 17.8 Sr–Si (3.24 to 3.44 Å), 9.9 Sr–Mg (3.62 to 3.72 Å), 4.0 Mg–Mg (3.10 Å), 4.0 Mg–Si (2.76 Å) and 2.0 Si–Si (2.34 Å) bonds per nm², for the two new faces together.", "The slab's two sides differ, so its energy and stress are their means, and any pair of numbers is in the order of the terminations.", "The slab is bare and stoichiometric. A learned potential (PET-OMat) chose its cut and starting positions, from which r²SCAN relaxed it, with its middle held. A reconstruction may have been missed, and no other thickness was tried."], "structure": {"cell": {"a": 14.397, "b": 4.439, "c": 11.397}, "sites": [["Sr", "4c", 0.0621, 0.25, 0.2403], ["Sr", "4c", 0.3045, 0.25, 0.478], ["Mg", "4c", 0.0596, 0.25, 0.5583], ["Mg", "4c", 0.3109, 0.25, 0.1817], ["Si", "4c", 0.0317, 0.25, 0.9714], ["Si", "4c", 0.1067, 0.25, 0.7889], ["Si", "4c", 0.2765, 0.25, 0.7759], ["Si", "4c", 0.3679, 0.25, 0.9534]], "relaxed_in": "r²SCAN", "starting_structure": "a calculated one from the Materials Project", "slab": {"atoms": 32, "thickness_A": 14.4, "surface_cell": {"a": 4.44, "b": 11.4, "gamma": 90.0}}}, "values": {"mean_surface_energy_J_per_m2": 0.91, "work_function_eV": [2.98, 3.79], "mean_tensile_surface_stress_averaged_over_directions_N_per_m": 1.1, "outer_atoms_move_out_from_slab_middle_A": [{"Sr": -0.09}, {"Mg": -0.21}]}, "ground_state": {"method": "r²SCAN", "program": "dft", "energy_above_hull_meV_per_atom": 0, "magnetic_order": "none"}, "notes_on_the_results": {"notes": ["Another cut of this face gives 0.89 J/m², as the mean of its two sides.", "Another cut of this face gives 0.97 J/m²."]}, "run_times": {"this_property": ["The learned potential PET-OMat, first guess at the structure, which DFT may not use (32 atoms): 8 s on 4 vCPUs (AMD EPYC).", "The learned potential PET-OMat, screening and relaxations of candidate slabs, 4 runs: from 77 s (at most 112 atoms, 1 face) to 3.3 min (at most 112 atoms, 13 faces) on 16 vCPUs (AMD EPYC), summing to 7.4 min.", "r²SCAN relaxation in a fixed cell, 6 runs (cell with vacuum): from 51 s (32 atoms, 36 k-points, 6 steps) to 3.8 min (128 atoms, 8 k-points, 7 steps) on 16 vCPUs (AMD EPYC), summing to 11 min.", "r²SCAN single point, 10 runs: from 41 s (32 atoms, 325 k-points) to 2.2 min (128 atoms, 15 k-points, cell with vacuum) on 16 vCPUs (AMD EPYC), summing to 12 min.", "Together these used 8.1 vCPU-hours.", "These runs were for 6 cuts of its faces together."]}}